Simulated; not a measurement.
{"formula": "GeS2", "space_group": "P4_2/nmc", "property": "point defect", "of": {"defect": "N on S's site"}, "method": {"name": "HSE06 supercell at one k-point, with the atoms held where r²SCAN+rVV10 left them after a search in PBEsol, and corrected for its size", "program": "VASP 6.6.1, with our DFT code for the band gap and the permittivities, and pydefect 0.10.1 for the correction", "known_error": "Only two deep acceptors' levels were checked, which were 0.06 and 0.13 eV deeper than measured; it binds localised holes less deeply than our study in r²SCAN, by up to 2 eV in the widest gaps."}, "notes": ["Charges from +1 to −1 were calculated, in a supercell of 48 atoms whose images lie 9.8 Å apart. There, at one mean-value k-point, away from Γ, VASP relaxed ten defect structures with PBEsol, and then, with r²SCAN+rVV10, the best at each charge that the defect held. A relaxation stops, often at its first step in the second functional, once it is predicted to gain under 4 meV more in the first or 8 meV in the second, and that gain is counted. One that runs out of steps may have up to 50 meV left. The size correction (after Kumagai and Oba) uses a static permittivity of 5.2 to 10.1 by axis.", "Only the nearest neighbours are listed, so longer bonds may be left out.", "The remaining notes are on the crystal's structure and ground state.", "A real form can lie above another if it is made at high pressure or temperature. DFT can also misrank two forms, as r²SCAN puts rutile above anatase, and hcp Co above bcc.", "The gap in r²SCAN+rVV10 is typically 20 to 30% too narrow, by our tests."], "caution": "Some of these results are doubtful; see the notes after them.", "structure": {"origin_choice": 2, "cell": {"a": 3.476, "c": 11.006}, "sites": [["Ge", "2a", 0.75, 0.25, 0.75], ["S", "4d", 0.25, 0.25, 0.1221]], "relaxed_in": "r²SCAN+rVV10", "starting_structure": "a calculated one from the Materials Project"}, "values": {"host_band_gap_eV": 2.26, "stable_charges": [1, 0, -1], "transition_levels": [{"charges": "+1/0", "above_valence_band_eV": 0.91, "below_conduction_band_eV": 1.35}, {"charges": "0/-1", "above_valence_band_eV": 0.97, "below_conduction_band_eV": 1.3}]}, "ground_state": {"method": "r²SCAN+rVV10", "program": "our DFT code", "energy_above_hull_meV_per_atom": 26, "magnetic_order": "none"}, "notes_on_the_results": {"notes": ["VASP then ran HSE06 on three of the defect's structures and on the perfect cell, with the atoms held. Those are the states that were stable in r²SCAN or might become so, and the hybrid hasn't tested any other charge. The valence-band top is the perfect cell's highest level, moved by r²SCAN's step from its k-point to the true top, and the gap of 2.3 eV is HSE06's by our DFT code.", "As the Fermi level rises through the gap, the defect's charge goes from +1 to 0, then −1. (+1/0) lies 0.91 eV above the valence-band top and 1.35 eV below the conduction-band bottom. (0/−1) lies 0.97 eV above the valence-band top and 1.30 eV below the conduction-band bottom.", "Counting from the valence-band top, the study from r²SCAN+rVV10's energies, in the same gap, has (+1/0) unsettled at 0.72 eV; (0/−1) at 0.97 eV. That study's energy at a charge of 0 isn't plain r²SCAN's, whose self-interaction tends to spread a carrier. The trapped hole's energy is taken from its orbital, as calculated in the same structure without that carrier.", "At a charge of −1, it has 2 Ge at 1.79 Å, where S had 2 Ge at 2.24 Å, and lies 0.3 Å off the site. At a charge of 0, with one unpaired electron and 79% of the atoms' spin on one N, it has 2 Ge at 1.88 Å, where S had 2 Ge at 2.24 Å, and lies 0.5 Å off the site. At a charge of +1, it has 1 S at 1.68 Å and 2 Ge at 1.97 Å, where S had 2 Ge at 2.24 Å, and lies 1.0 Å off the site, and one S atom has moved 1.2 Å towards the defect's site.", "With self-interaction taken out, the study in r²SCAN traps a hole 0.97 eV from the valence-band top, at a charge of 0. Methods can differ by half an eV or more on such a carrier, even on one structure.", "The charge 0 is stable by only 0.03 eV, which is within this method's error, so it may not be stable at all.", "The remaining notes are on the crystal's structure and ground state.", "The crystal lies 26 meV per atom above another structure of this formula, a measured one (COD 1528803) in space group I-42d, whose strongest bonds, judged by their lengths, form a three-dimensional network."]}, "run_times": {"this_property": ["Our DFT code, r²SCAN single point, 2 runs (6 atoms): 6 s (64 k-points) and 7 s (288 k-points) on 4 vCPUs (AMD EPYC).", "Our DFT code, r²SCAN single point with band energies, 2 runs (6 atoms, 64 k-points): 7 s (bands at 21 k-points) and 8 s (bands at 67 k-points) on 4 vCPUs (AMD EPYC).", "Our DFT code, HSE06 single point with band energies (6 atoms, 98 k-points, bands at 4 k-points): 30 s on 16 vCPUs (AMD EPYC).", "Our DFT code, r²SCAN single point with band energies (6 atoms, 144 k-points, bands at 4 k-points): 6 s on 4 vCPUs (AMD EPYC).", "Our DFT code, r²SCAN DFPT Γ-point phonons, permittivity and Born charges with their ground state (6 atoms, 128 k-points, 432-point k-mesh for the density and further k-points of its own for the field's response): 29 s on 16 vCPUs (AMD EPYC).", "pydefect, finite-size charge corrections, 16 runs: 2 to 3 s each on 4 vCPUs (AMD EPYC), summing to 40 s.", "Its runs, timed or not, include those on the perfect crystal, and the semilocal search for the defect's structures."]}}